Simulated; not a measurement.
{"formula": "Na2MgMn2O6", "space_group": "C2/m", "property": "magnetic ground state among collinear orders", "method": {"name": "r²SCAN+U (U = 1.7 eV on Mn)", "program": "dft", "known_error": "On oxides and halides with a U in our tests, it told rightly whether a magnet has a net moment or is an antiferromagnet in 158 of 184, missed measured ordered moments by 0.3 μB on average, and gave an order to 10 of 11 that really have none. Its competing phases and elements may have used any of our builds. Put on one zero, their energies agreed within 0.13 meV per atom in nine of ten, but about one magnetic run in fifty ended in another state."}, "notes": ["The moments are spins alone, and a site's is that within a sphere whose radius is about 0.4 of its atom's shortest bond.", "In our tests on oxides, the gap in r²SCAN with a U missed measured ones by 0.5 eV on average, and was about as often too wide as too narrow."], "caution": "Some of these results are doubtful; see the notes after them.", "structure": {"cell": {"a": 5.003, "b": 8.765, "c": 5.662, "beta": 106.68}, "sites": [["Na", "4g", 0, 0.1632, 0], ["Mg", "2c", 0, 0, 0.5], ["Mn", "4h", 0, 0.3347, 0.5], ["O", "4i", 0.2886, 0, 0.3124], ["O", "8j", 0.2353, 0.1794, 0.6878]], "relaxed_in": "r²SCAN+U (U = 1.7 eV on Mn)", "starting_structure": "a guess, made by putting other elements into another crystal's structure, and relaxing or resizing it with learned potentials"}, "values": {"magnetic_order": "ferromagnetic", "kind_of_order_is_decided_in_this_method": false, "net_moment_μB_per_formula_unit": 6.0, "magnetisation_T": 0.59, "site_moments_μB": {"Mn": 2.67}, "list_of_orders": [{"order": "spins opposed in none of the Mn–Mn pairs at 2.91 Å, none at 5.00 Å and all at 5.66 Å", "energy_meV_per_magnetic_atom": 0.0}, {"order": "parallel spins", "energy_meV_per_magnetic_atom": 0}, {"order": "spins opposed in 1/3 of the Mn–Mn pairs at 2.91 Å, none at 5.00 Å and none at 5.66 Å", "energy_meV_per_magnetic_atom": 4.5}, {"order": "spins opposed in 1/3 of the Mn–Mn pairs at 2.91 Å, none at 5.00 Å and all at 5.66 Å", "energy_meV_per_magnetic_atom": 4.5}, {"order": "spins opposed in all of the Mn–Mn pairs at 2.91 Å, none at 5.00 Å and none at 5.66 Å", "energy_meV_per_magnetic_atom": 13.9}]}, "ground_state": {"method": "r²SCAN+U", "program": "dft", "energy_above_hull_meV_per_atom": 0}, "notes_on_the_results": {"notes": ["By their coarse meshes of k-points, the list's energies can be several meV off.", "The magnetic order is undecided, since the lowest states are too close to rank with confidence. One of them has opposed spins and no net moment, and the values are for another.", "This is the lowest state found from 14 collinear starts. The list's distances and energies, per Mn, are from rougher runs with fewer k-points, on the structure relaxed from parallel spins. With the full k-points, and relaxed only where that promised a gain, the best other state lies within 0.1 meV per Mn of it. The gap depends on the order: in r²SCAN+U and on the same k-points, another state, with opposed spins and no net moment, has a gap that is 0.13 eV wider. The list leaves out further states, from +5.9 up."]}}